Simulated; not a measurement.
{"formula": "La2ZnZrO6", "space_group": "R-3", "property": "dielectric response", "method": {"name": "r²SCAN perturbation theory, at 0 K", "program": "dft"}, "notes": ["The indices and the reflectance, at normal incidence, hold well below the gap and above the vibrations, and the polarisability is by Clausius and Mossotti's relation. A single permittivity is a mean over directions, and the single index and the reflectance follow from the mean electronic permittivity. The principal indices are listed lowest first, and the birefringence is their spread.", "Tensors have x along a and y in the plane of a and b, and a Born tensor is that of the atom at its site's listed position, with a row for each direction of the field.", "The listed frequencies are harmonic, at Γ and transverse, with each degenerate set given once, and a negative one is imaginary. Stability away from Γ wasn't calculated.", "The remaining notes are on the crystal's structure and ground state.", "The gap in r²SCAN is typically 20 to 30% too narrow, by our tests."], "caution": "Some of these results are doubtful; see the notes after them.", "values": {"static_permittivity": null, "electronic_permittivity": 4.69, "ionic_permittivity": null, "refractive_index": 2.17, "principal_refractive_indices": [2.087, 2.204, 2.204], "birefringence": 0.117, "reflectance_below_the_gap": 0.136, "electronic_polarisability_Å3_per_formula_unit": 17.5, "static_permittivity_tensor": null, "electronic_permittivity_tensor": [[4.86, 0, 0], [0, 4.86, 0], [0, 0, 4.36]], "born_charges_e": [{"site": "La", "mean": 4.2, "tensor": [[4.53, 0.18, 0], [-0.18, 4.53, 0], [0, 0, 3.54]]}, {"site": "Zn", "mean": 2.61, "tensor": [[2.66, -0.05, 0], [0.05, 2.66, 0], [0, 0, 2.51]]}, {"site": "Zr", "mean": 5.14, "tensor": [[5.41, -0.43, 0], [0.43, 5.41, 0], [0, 0, 4.6]]}, {"site": "O", "mean": -2.69, "tensor": [[-2.6, -0.15, 0.32], [-0.19, -3.11, 0.39], [0.34, 0.42, -2.37]]}], "infrared_active_frequencies_cm-1": [-32, 101, 177, 189, 245, 258, 308, 426, 484, 535], "permittivity_that_each_adds": null, "other_optical_frequencies_cm-1": [-42, 70, 187, 334, 366, 401, 486, 700], "highest_polar_longitudinal_frequency_cm-1": 651}, "structure": {"cell": {"a": 5.782, "c": 13.79}, "sites": [["La", "6c", 0, 0, 0.2462], ["Zn", "3a", 0, 0, 0], ["Zr", "3b", 0, 0, 0.5], ["O", "18f", 0.0015, 0.4097, 0.2493]], "relaxed_in": "r²SCAN", "starting_structure": "a calculated one from the Alexandria database"}, "ground_state": {"method": "r²SCAN", "program": "dft", "energy_above_hull_meV_per_atom": 57, "magnetic_order": "none"}, "notes_on_the_results": {"notes": ["The static permittivity is too unsure to count as a result. A vibration at Γ is imaginary, at 42i cm⁻¹, so in r²SCAN the crystal would distort, unless zero-point motion or heat holds it. The ions' response holds only at a minimum. From the electrons and the real vibrations alone, the static permittivity would be 38.1 in the plane of a and b and 11.6 along c, with a mean of 29.3. That leaves out a polar vibration that came out imaginary or at zero, so a real crystal's value may be far higher for a field along that vibration's dipole.", "The lowest optical vibration's kinetic energy is 72% O and 28% La, and the highest one's 100% O.", "The structure's symmetry forbids piezoelectricity."], "on_the_method": {"known_error": "In our tests against measurements, in r²SCAN, electronic permittivities under 5, in transition metals' compounds, were typically 10% off (4 crystals)."}}, "run_times": {"this_property": ["r²SCAN DFPT Γ-point phonons, permittivity and Born charges with their ground state (10 atoms, 4×4×4 k-mesh, further k-points of its own for the field's response): 22 s on 16 vCPUs (Intel Xeon)."]}}